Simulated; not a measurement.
{"film": "amorphous In–Ga–Zn oxide (In:Ga:Zn = 1:4:1)", "defect": "one added H", "series": "Added H atoms in amorphous In–Ga–Zn oxide (In:Ga:Zn = 1:4:1), from site to site", "method": "Plane-wave PAW DFT in our DFT code, at the one k-point (¼, ¼, ¼) and at the film's own fixed lattice. r²SCAN found the structures, with the middle of a smooth cutoff at 330 eV in the searches and then at 540 eV. HSE06, DD-PBE0 and HISS are single points at those structures, at 510 eV. DD-PBE0 has 1/ε∞ = 0.294 of exact exchange, by the film's calculated ε∞, and HISS is a double range-separated hybrid. An even number of electrons was relaxed without spin, and then tested for a lower magnetic state in r²SCAN, but in the hybrids only at saddles with a narrow gap. \"HSE06, relaxed\" is no single point, but has each structure converged again in HSE06. At each charge DFT relaxed starting structures about the site, and for a full shell that stayed there a learned potential proposed more. The lowest form at the site was taken, which needn't be the lowest in the cell. Where hops were searched, it then settled, step by step, into any lower minimum that it reaches with its electrons kept, either over less than 0.2 eV or, if that minimum is no hop away, by a way no higher than its lowest hop. Values are for the settled form unless they say otherwise. H was searched throughout one sphere, of radius 3.5 Å about an O, so its forms lie at different places. At +1 it's a hydroxyl. At −1 it was searched as H⁻ on metal, and separately as a hydroxyl beside two electrons that metals trap within 4.2 Å of the H, and a level takes the lower of those in each method unless it says otherwise. That second search mostly began by drawing two metals together as the O between them made way. It had no learned potential, hops or settling, so how fast its form arises is unknown, and charge 0 wasn't started from it. A formation energy has the Fermi level at the conduction edge, counts O from ½O₂ and H from ½H₂ at rest, and has Kumagai and Oba's correction for a charge's images. A level (q/q′) is the Fermi level at which those charges tie. Levels are counted from the same method's conduction edge in the perfect cell, with its atoms at rest, so a negative one is in the gap and a positive one in the band. That edge is at Γ, from a 2×2×2 mesh. Electrons that spread over more than a quarter of the atoms are the band's, and give no value. Atoms' shares and charges, lengths and harmonic wavenumbers are r²SCAN's. A free energy adds the ideal gas and three modes for each atom that comes or goes, and no other change in the film's vibrations or edges. To see whether the glass itself had relaxed, each full shell's form was undone, with any missing O put back in the best of up to 25 holes. A form one hop away wasn't, and may include such a gain. It's the end of one of the lowest few hops, and others may end lower. In, Ga and Zn count as bonded to O within 2.65, 2.35 and 2.5 Å, and to H within 2.45, 2.2 and 2.25. A bond to O is broken or made if it passes that by 0.15 Å on both sides. Coordinates are in Å from the O, the vacant site, the H or the middle of two H.", "film's_making": "The film is modelled by 8 cubic, periodic and stoichiometric cells of 174 atoms, with no surface and no hydrogen of their own. A learned potential cooled each from a melt, at 10 K/ps from 1,900 to 700 K, at no pressure. r²SCAN relaxed the cells to zero pressure, though a cube keeps a shear stress of about 1 GPa, and aged them: it put a vacancy (neutral, and +2) or a proton at each O, or a hydride beside each metal atom, relaxed, undid that and relaxed again, and kept any form that was over 0.04 eV lower with no O–O or metal–metal bond. A wider search can still find lower ones. A sputtered or ALD film isn't made so, and its structure may differ.", "known_errors": "At 34 sites r²SCAN's search was repeated with twice the effort and another seed. Of their 60 forms, 49 kept their energy within 0.05 eV. Seven came out lower, by up to 0.4 eV (about 30% of r²SCAN's gap), and four higher, by up to 0.75. Forms in five compositions were relaxed again in cells eight times as large, in r²SCAN at the lower cutoff and with no new search. Some bare vacancies then gave their electrons to the band, and fell by 0.4 to 1.5 eV (30% of r²SCAN's gap or more), so the small cell can hold forms that a film wouldn't. They were all three neutral ones whose filled level lay within 0.3 eV of the conduction edge, three of 13 from there to 0.7, and seven of nine at +1 within 0.6, but none of 13 deeper forms. With electrons kept at the defect, 39 levels moved by 0.05 eV (root mean square; 4% of that gap), and 81 formation energies by 0.06, but 20 others, in which more than five atoms move over 0.5 Å, by 0.18 (15%). At the same structures, 16 r²SCAN levels differed in VASP by 0.04 eV, and 40 formation energies by 0.07 (root mean squares; 3 and 5% of the gap). From each method's conduction edge, 29 levels lay on average 0.57 eV higher in r²SCAN than in the RPA with G₀W₀'s edge, and 0.40 higher in HSE06 (19 and 14% of G₀W₀'s gap). DD-PBE0's and HISS's differed from the RPA's by 2 and 5% of it (root mean squares), though their gaps are 17% wider. Those tests were made before the hydroxyl was searched at −1. With about twice the starts its energy stayed within 0.05 eV at 17 of 24 sites, fell at six, by up to 0.3 eV (about 25% of r²SCAN's gap), and rose at one, by 0.4. A site then also starts from the whole cell's other minima, which lowered about one in eight, by a median of 0.3 eV and up to 1.2. Others may be missed by as much. In cells eight times as large, 20 forms with two electrons trapped beside one H were relaxed again too. Five of the nine whose filled level lay over r²SCAN's conduction edge or within 0.3 eV of it gave them to the band, but none of 11 deeper ones. With their electrons kept, their levels moved by 0.05 eV (root mean square; 3% of r²SCAN's gap). With the hydroxyl, 13 r²SCAN levels differed in VASP by 0.02 eV (2% of the gap), and 11 lay on average 0.57 eV over the RPA's, HSE06's 0.36 over, DD-PBE0's 0.04 under and HISS's 0.06 over (19, 12, 1 and 2% of G₀W₀'s gap). The correction for images puts its whole charge at the H, which by a model of two point charges lowers its level by about 0.02 eV.", "lab_check": "We found no measured thermodynamic level or formation energy of this defect in an amorphous film, so those and their trends with composition are unchecked. r²SCAN and HSE06 make H a shallow donor in crystalline ZnO, In₂O₃ and β-Ga₂O₃, as H or muonium is observed to be, while DD-PBE0 and HISS put its (+1/−1) level 0.3 eV under β-Ga₂O₃'s conduction edge. In dense amorphous InGaZnO₄ each method makes the lowest H⁺ stabler than the lowest H⁻ up to the conduction edge, in all eight cells, and in HSE06 no neutral atom was stable at any of 58 sites, as measured carriers and muons imply. A hydroxyl beside two trapped electrons, which was searched after that check, is stabler than the cell's lowest H⁺ at the edge in one of them in DD-PBE0 and HISS, and in none in r²SCAN or HSE06. With no bar set, H⁻'s filled level there (at the 50 or so sites where it stood out from the valence band) was on average 27% shallower in HSE06 than a measured state that grows with H but may be OH's, and 3 to 6% deeper in HISS and DD-PBE0. Five of hydrogen's harmonic wavenumbers in crystalline ZnO and In₂O₃ were 5.3% from measured ones in r²SCAN (root mean square, with the stretches' anharmonicity taken out), which just misses our bar of 5%. HSE06's gap of amorphous InGaZnO₄ is 21% under measured ones, and DD-PBE0's and HISS's are 8 to 9% over.", "cell": {"atoms": "In12 Ga48 Zn12 O102", "side_Å": 12.82, "film's_density_g/cm³": 5.53}, "site": "cell 2, site 164, an O that was chosen at random, apart from its cell's others", "cell's_gap_eV": {"r²SCAN": 1.83, "HSE06": 2.99, "DD-PBE0": 4.13, "HISS": 3.94, "HSE06, relaxed": 3.02}, "calculated_static_permittivity_in_the_correction": 11.9, "charges": [{"charge": "+1", "starting_structures": "62, of which 5 went to another place or bonding", "hydrogen_is": "a hydroxyl", "hydrogen": [{"nearest_O_Å": 0.989, "next_O_Å": 1.71, "between_those_O_Å": 2.61, "nearest_O's_metals": "Ga at 2.01 Å (5 O), Ga at 2.12 Å (6 O), In at 2.26 Å (5 O)", "Bader_charge_e": 0.61}], "from_the_chosen_site_Å": 2.75, "film's_change": {"furthest_move": "O by 0.30 Å"}, "atoms_within_3.5_Å_xyz": "H 0.00 0.00 0.00; O 0.82 -0.53 0.16; O -0.70 1.47 -0.51; Ga 0.96 1.69 -1.40; Ga 1.80 0.67 1.61; Ga -1.78 0.65 -1.78; Ga 1.76 -1.22 -1.47; O 0.11 1.11 2.37; In 0.20 -1.97 1.79; O -1.28 -2.45 0.44; O -0.17 0.46 -2.80; O 2.07 2.18 0.24; In -1.28 2.39 1.41; O 2.49 0.56 -1.80; O -2.60 -1.02 -1.60; O 0.43 -2.29 -2.32; O 1.73 -0.91 2.77; O -2.88 1.14 1.48", "H's_wavenumbers_cm⁻¹": [3249, 1142, 911], "formation_energy_eV": {"r²SCAN": -0.36, "HSE06": -0.16, "DD-PBE0": 0.3, "HISS": 0.17, "HSE06, relaxed": -0.13}, "of_which_the_images'_correction_in_r²SCAN_eV": 0.13, "to_add_for_a_free_energy_eV": {"for its H, against 0.05 bar of H₂": {"100 °C": 0.45}}}, {"charge": "0", "searched_without": "any start from the hydroxyl beside trapped electrons, which with one electron may be a form too, and the lowest", "starting_structures": "2, of which 2 gave electrons to the conduction band", "no_form": "r²SCAN found none here, and the hybrids weren't tried."}, {"charge": "−1", "searched_as": "H⁻ on metal", "starting_structures": "45, of which 7 went to another place or bonding and 10 gave electrons to the conduction band", "hydrogen_is": "H on metal", "hydrogen": [{"nearest_O_Å": 2.222, "its_metals": "Ga at 1.55 Å (3 O), Zn at 1.71 Å (4 O)", "Bader_charge_e": -0.41}], "from_the_chosen_site_Å": 2.69, "film's_change": {"furthest_move": "Ga by 0.67 Å", "move_over_0.5_Å": "1 Ga", "bonds_broken": "1 Ga–O", "bonds_made": "1 Zn–O"}, "atoms_within_3.5_Å_xyz": "H 0.00 0.00 0.00; Ga 0.06 -0.99 1.19; Zn 0.97 1.37 -0.30; O -0.94 2.01 -0.11; O 1.16 -2.28 0.43; O 0.12 -1.43 -2.17; O -1.59 -1.80 1.14; O 2.69 0.29 0.29; O 1.11 1.10 -2.23; O 0.35 -0.18 2.85; Ga 1.68 -2.00 -1.32; Ga -1.90 2.34 1.36; Ga 0.01 0.14 -3.36", "H's_wavenumbers_cm⁻¹": [2107, 956, 643], "highest_filled_Kohn–Sham_level_with_over_8%_on_H,_where_near_or_over_the_valence_edge_eV": {"r²SCAN": -1.48, "HSE06": -2.5, "DD-PBE0": -3.61, "HISS": -3.38, "HSE06, relaxed": -2.54}, "formation_energy_eV": {"r²SCAN": 0.87, "HSE06": 0.68, "DD-PBE0": 0.18, "HISS": 0.24, "HSE06, relaxed": 0.65}, "of_which_the_images'_correction_in_r²SCAN_eV": 0.09, "to_add_for_a_free_energy_eV": {"for its H, against 0.05 bar of H₂": {"100 °C": 0.35, "250 °C": 0.47}}}, {"charge": "−1", "searched_as": "a hydroxyl beside two trapped electrons", "starting_structures": "98, of which 23 gave electrons to the conduction band, 22 went to another place or bonding and 4 trapped their charge elsewhere in the film. The structure given was relaxed from a minimum of another search in this cell", "hydrogen_is": "a hydroxyl", "hydrogen": [{"nearest_O_Å": 0.987, "next_O_Å": 1.87, "between_those_O_Å": 2.78, "nearest_O's_metals": "Ga at 1.94 Å (5 O), Ga at 2.09 Å (6 O), Ga at 2.26 Å (6 O)", "Bader_charge_e": 0.62}], "trapped_electrons": {"of_the_highest_filled_level": "Ga with 3 O has 23% (and gains 0.67 e), In with 4 O has 17% (and gains 0.52 e)", "closest_of_those_metals": "Ga–In at 2.63 Å, against 3.60 in the perfect film"}, "from_the_chosen_site_Å": 3.0, "film's_change": {"furthest_move": "O by 1.63 Å", "move_over_0.5_Å": "2 O, 1 In and 1 Ga", "bonds_broken": "1 In–O and 1 Ga–O", "bonds_made": "1 Ga–O"}, "atoms_within_3.5_Å_xyz": "H 0.00 0.00 0.00; O 0.86 0.46 -0.17; O -1.05 -1.51 0.34; Ga 1.84 -0.44 -1.57; Ga 1.73 1.33 1.52; In 0.32 -1.81 2.03; O -0.80 2.56 -0.62; O 0.47 -1.49 -2.42; Ga 0.92 2.36 -1.38; Ga -1.79 1.52 -1.76; O 0.11 1.85 2.32; O -2.56 -0.18 -1.60; O -0.18 1.28 -2.79; In -0.73 -2.83 -1.23; O 2.66 -1.67 -0.43; O 1.69 -0.23 2.68; O -1.28 -0.57 2.94; In -3.18 -1.31 0.11; O 2.61 1.36 -1.89", "H's_wavenumbers_cm⁻¹": [3303, 1093, 872], "trapped_electrons'_Kohn–Sham_level_eV": {"r²SCAN": -0.8, "HSE06": -1.49, "DD-PBE0": -2.5, "HISS": -2.11, "HSE06, relaxed": -1.52}, "formation_energy_eV": {"r²SCAN": 0.81, "HSE06": 0.58, "DD-PBE0": 0.15, "HISS": 0.39, "HSE06, relaxed": 0.55}, "of_which_the_images'_correction_in_r²SCAN_eV": 0.1, "to_add_for_a_free_energy_eV": {"for its H, against 0.05 bar of H₂": {"100 °C": 0.44}}, "relaxed_at_+1,_in_r²SCAN_at_the_lower_cutoff": {"over_the_form_given_at_+1_eV": 0.0, "film's_furthest_atom_from_its_first_place_Å": 0.3}}], "level_(+1/−1)_from_the_conduction_edge_eV": {"r²SCAN": 0.59, "HSE06": 0.37, "DD-PBE0": -0.08, "HISS": 0.03, "HSE06, relaxed": 0.34}, "that_level_with_each_form_at_−1_eV": {"searched as H⁻ on metal": {"r²SCAN": 0.61, "HSE06": 0.42, "DD-PBE0": -0.06, "HISS": 0.03, "HSE06, relaxed": 0.39}, "searched as a hydroxyl beside two trapped electrons": {"r²SCAN": 0.59, "HSE06": 0.37, "DD-PBE0": -0.08, "HISS": 0.11, "HSE06, relaxed": 0.34}}, "stable_charge_at_the_conduction_edge,_before_any_hop": {"r²SCAN": "+1", "HSE06": "+1", "DD-PBE0": "−1", "HISS": "+1", "HSE06, relaxed": "+1"}, "those_methods_agree_on_it": false, "notes": ["In the second form at −1, the film doesn't go back once the defect is undone, but in r²SCAN stays 0.45 eV over where it began."], "note_on_the_runs": "A run of rough relaxations has up to four, with the time of all and the steps of the longest.", "run_times": ["rough r²SCAN relaxations of a search, in our DFT code, 31 runs (174 to 175 atoms): 54 to 514 s each on 8 vCPUs (AMD EPYC).", "relaxations with a learned potential, and not DFT, 2 runs (175 atoms): 4 to 5 s each on one shared H100.", "r²SCAN relaxation and single point, in our DFT code, 5 runs (174 to 175 atoms): 148 to 290 s each on 8 vCPUs (AMD EPYC, Intel Xeon).", "single points in HSE06, DD-PBE0, HISS, with the search for lower states, in our DFT code, 4 runs (174 to 175 atoms): 41 to 60 s each on one H100.", "HSE06 relaxation and single point, in our DFT code, 4 runs (174 to 175 atoms): 22 to 28 s each on one H100.", "r²SCAN force constants by finite differences, in our DFT code, 3 runs (175 atoms): 284 to 490 s each on 8 vCPUs (AMD EPYC, Intel Xeon).", "rough r²SCAN relaxations of a search, in our DFT code, 30 runs (174 to 175 atoms): 157 to 2,302 s each on 4 vCPUs (AMD EPYC, Intel Xeon).", "the molecule H₂ in each method, in our DFT code (2 atoms): 68 s on one H200.", "single points in r²SCAN, HSE06, DD-PBE0, HISS, with the search for lower states, in our DFT code (174 atoms): 160 s on one H100.", "single points in HSE06, with the search for lower states, in our DFT code (174 atoms): 41 s on one H100."]}